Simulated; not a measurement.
{"material": "P4₂/mnm IrO₂(100) on P-62m Pd₂Si(10-10)", "family": "joints between two conductors", "design": {"substrate": "Pd2Si", "film": "IrO2", "fit": 1}, "method": "One abrupt interface between two stoichiometric slabs in vacuum, at 0 K, with the film strained to the substrate. Indices are on the axes of each space group's standard setting. Each crystal was relaxed beforehand in r²SCAN+rVV10 in VASP. The learned potential PET-MAD ranked its faces and endings, and with D3 chose the arrangement, and but for magnetic metals and some other magnets set the film's thinning and inner displacements and each slab's far face, which DFT holds as they are. r²SCAN+rVV10 in our DFT code (PAW, 480 eV, dipole correction) relaxed up to 6 Å on each side of the interface, and the same atoms of each slab alone, for up to three pairs of endings. The values are those of the pair whose joined cell has the lowest energy in that DFT, once their unlike far faces are allowed for. The joined cells have the same atoms, and what one far face costs more than another is taken from single points of the same method, on slabs as wide as one repeat of the ending, which have those far faces, as the potential relaxed them, under the same top.", "check_against_measurements": {"summary": "The works were compared with published values for 30 pairs. The 6 pairs of solid elements, whose values rest on estimated surface energies, were 0.27 J/m² off (root mean square), but the 24 of a metal on a carbide, nitride or boride, mostly measured as liquid drops and then raised by 28% (the median by which the solid metals' calculated surface energies exceed their liquids' measured surface tensions), were 1.3 J/m² too high on average, and their differences hardly beat predicting none (1.15 against 1.26 J/m²). The work functions of 41 faces, nearly all of elements, were 0.31 eV off, and 0.11 eV too low on average. Works between other compounds, and the distance, are unchecked. About a fifth of the library was added after this comparison: most of its magnets, ordered alloys and semimetals, every crystal of over 24 atoms, and those with Pr, Nd or a noble gas.", "properties": {"work of separation": {"bar": "missed, with an error in a change of 1.18 J/m², against a bar of 0.45 and 1.44 for predicting no change", "least_change_taken_as_resolved": "1.45 J/m²"}, "contact potential": {"bar": "missed, with an error in a change of 0.41 eV, against a bar of 0.30 and 0.82 for predicting no change", "least_change_taken_as_resolved": "0.45 eV"}}}, "warnings": ["Nothing tests how far the two crystals would react in time, or whether this interface could be grown. Other faces, endings or oxygen contents can give very different values."], "caution": "Some of these results are doubtful; see the notes after them.", "substrate": {"formula": "Pd2Si", "space_group": "P-62m", "lattice_lengths_A": [6.466, 6.466, 3.492], "face": "(10-10)", "cells_in_the_ending": 1, "outer_planes_before_relaxing": "Pd₂Si, Pd at 1.5 Å, Si at 1.9 Å, Pd at 2.2 Å", "on_the_relaxed_bare_face": "each element's outermost atom lies at a depth of 0.0 Å for Pd and 0.1 Å for Si", "bare_work_function_eV": 4.73}, "film": {"formula": "IrO2", "space_group": "P4_2/mnm", "lattice_lengths_A": [4.47, 4.47, 3.159], "face": "(100)", "cells_in_the_ending": 1, "outer_planes_before_relaxing": "O, Ir at 0.9 Å, O at 1.7 Å, O at 2.2 Å", "on_the_relaxed_bare_face": "each element's outermost atom lies at a depth of 0.0 Å for O and 0.9 Å for Ir", "note": "The lattice lengths are the unstrained crystal's, and the bare levels the strained film's.", "bare_work_function_eV": 6.29}, "fit": "6 cells of IrO₂(100) on 4 of Pd₂Si(10-10), with [001] along [1-210], in 90.3 Å² and 216 atoms; the film is strained by +4.2% and +2.3% in the plane and −4.7% along its normal", "values": {"work_of_separation_J_per_m2": 2.59, "shortest_distance_across_A": 1.66, "contact_potential_eV": 1.56}, "standard_errors": {}, "definitions": {"work_of_separation_J_per_m2": "The energy to part the interface into two relaxed slabs, with the film still strained.", "shortest_distance_across_A": "The shortest distance between an atom of the substrate and one of the film.", "contact_potential_eV": "The film's work function less the substrate's, on the bare faces that join."}, "search": ["the learned potential PET-MAD, with D3's dispersion, relaxed 30 placings of 3 pairs of endings, and has a work of separation of 2.44 J/m² for this one", "Pd₂Si ends, before relaxing and in one cell of its face, in Pd₂Si, Pd at 1.5 Å, Si at 1.9 Å, Pd at 2.2 Å", "IrO₂ ends, before relaxing and in one cell of its face, in O, Ir at 0.9 Å, O at 1.7 Å, O at 2.2 Å"], "other_endings": null, "bonding": "shortest distance across 1.66 Å (O–Si, the film's atom first); contacts within 1.17 times their covalent radii and 0.7 Å of both atoms' shortest: O–Si 3.3 per nm² at 1.66–1.69 Å, O–Pd 4.4 per nm² at 2.11–2.34 Å, Ir–Si 1.1 per nm² at 2.58 Å, Ir–Pd 6.6 per nm² at 2.60–2.80 Å", "structure": {"cell_A": [[0.0, 6.466, 0.0], [-13.967, 0.0, 0.0], [0.0, 0.0, 43.2]], "symbols": "Pd Si Pd Pd Si Pd Pd Pd Si Pd Si Pd Pd Si Pd Pd Pd Si Pd Si Pd Pd Si Pd Pd Pd Si Pd Si Pd Pd Si Pd Pd Pd Si Pd Si Pd Pd Si Pd Pd Pd Si Pd Si Pd Pd Si Pd Pd Pd Si Pd Si Pd Pd Si Pd Pd Pd Si Pd Si Pd Pd Si Pd Pd Pd Si Pd Si Pd Pd Si Pd Pd Pd Si Pd Si Pd Pd Si Pd Pd Pd Si Pd Si Pd Pd Si Pd Pd Pd Si Pd Si Pd Pd Si Pd Pd Pd Si O Ir O O Ir O O Ir O O Ir O O Ir O O Ir O O Ir O O Ir O O Ir O O Ir O O Ir O O Ir O O Ir O O Ir O O Ir O O Ir O O Ir O O Ir O O Ir O O Ir O O Ir O O Ir O O Ir O O Ir O O Ir O O Ir O O Ir O O Ir O O Ir O O Ir O O Ir O O Ir O O Ir O O Ir O O Ir O O Ir O", "substrate_atoms": 108, "positions_from_the_learned_potential_A": [[-8.73, 4.07, 7.03], [-8.73, 6.45, 7.45], [-10.48, 1.79, 7.7], [-10.48, 5.28, 8.87], [-8.72, 3.24, 9.17], [-8.73, 0.9, 9.69], [-10.48, 2.58, 11.14], [-8.73, 4.75, 11.06], [-10.48, 6.46, 11.12], [-8.73, 0.86, 12.56], [-8.73, 3.23, 12.95], [-10.48, 5.19, 13.28], [-10.48, 1.96, 14.48], [-8.73, 6.47, 14.81], [-8.73, 4.09, 15.2], [-10.48, 5.78, 16.68], [-8.73, 1.52, 16.68], [-10.48, 3.23, 16.68], [-8.73, 4.11, 18.18], [-8.75, 0.03, 18.59], [-10.46, 1.95, 18.91], [-10.48, 5.2, 20.12], [-8.64, 3.37, 20.43], [-8.74, 0.93, 20.89], [-10.42, 2.81, 21.87], [-8.6, 4.99, 22.4], [-10.49, 0.04, 22.3], [-5.24, 4.07, 7.03], [-5.24, 6.45, 7.45], [-6.98, 1.79, 7.7], [-6.98, 5.28, 8.87], [-5.23, 3.24, 9.17], [-5.24, 0.9, 9.69], [-6.98, 2.58, 11.14], [-5.24, 4.75, 11.06], [-6.98, 6.46, 11.12], [-5.24, 0.86, 12.56], [-5.24, 3.23, 12.95], [-6.98, 5.19, 13.28], [-6.98, 1.96, 14.48], [-5.24, 6.47, 14.81], [-5.24, 4.09, 15.2], [-6.98, 5.78, 16.68], [-5.24, 1.52, 16.68], [-6.98, 3.23, 16.68], [-5.3, 4.06, 18.14], [-5.27, 0.01, 18.53], [-7.01, 1.92, 18.91], [-6.97, 5.31, 20.06], [-4.9, 3.3, 20.39], [-5.05, 0.94, 20.76], [-6.78, 2.85, 21.78], [-4.89, 5.07, 22.13], [-6.85, 0.25, 22.16], [-1.75, 4.07, 7.03], [-1.75, 6.45, 7.45], [-3.49, 1.79, 7.7], [-3.49, 5.28, 8.87], [-1.74, 3.24, 9.17], [-1.75, 0.9, 9.69], [-3.49, 2.58, 11.14], [-1.75, 4.75, 11.06], [-3.49, 6.46, 11.12], [-1.75, 0.86, 12.56], [-1.75, 3.23, 12.95], [-3.49, 5.19, 13.28], [-3.49, 1.96, 14.48], [-1.75, 6.47, 14.81], [-1.75, 4.09, 15.2], [-3.49, 5.78, 16.68], [-1.75, 1.52, 16.68], [-3.49, 3.23, 16.68], [-1.7, 4.06, 18.1], [-1.72, 6.46, 18.51], [-3.47, 1.97, 18.79], [-3.49, 5.26, 19.78], [-1.82, 3.1, 20.28], [-1.99, 0.79, 20.83], [-3.83, 2.59, 22.56], [-1.85, 4.65, 21.96], [-3.45, 0.3, 22.77], [-12.23, 4.07, 7.03], [-12.22, 6.45, 7.45], [-0.0, 1.79, 7.7], [-0.0, 5.28, 8.87], [-12.22, 3.24, 9.17], [-12.22, 0.9, 9.69], [-0.0, 2.58, 11.14], [-12.22, 4.75, 11.06], [-0.0, 6.46, 11.12], [-12.22, 0.86, 12.56], [-12.22, 3.23, 12.95], [0.0, 5.19, 13.28], [0.0, 1.96, 14.48], [-12.22, 6.47, 14.81], [-12.22, 4.09, 15.2], [0.0, 5.78, 16.68], [-12.22, 1.52, 16.68], [0.0, 3.23, 16.68], [-12.22, 4.07, 18.17], [-12.14, 6.45, 18.55], [-0.02, 1.91, 18.92], [-0.03, 5.33, 19.94], [-12.34, 3.23, 20.41], [-12.21, 0.8, 20.83], [-0.14, 2.36, 22.04], [-12.59, 4.7, 22.28], [-0.17, 6.42, 22.29], [-13.31, 5.42, 36.17], [-12.76, 0.57, 35.19], [-11.85, 5.42, 34.37], [-0.29, 0.57, 34.01], [-1.08, 5.42, 33.09], [-11.23, 0.57, 32.22], [-13.56, 5.42, 31.8], [-12.71, 0.57, 30.95], [-11.84, 5.42, 30.13], [-0.2, 0.57, 29.63], [-1.07, 5.42, 28.81], [-11.27, 0.57, 27.96], [-13.61, 5.41, 27.45], [-12.73, 0.55, 26.62], [-11.84, 5.42, 25.83], [-0.13, 0.58, 25.21], [-1.08, 5.43, 24.42], [-11.25, 0.57, 23.71], [-8.65, 5.42, 36.17], [-8.1, 0.57, 35.19], [-7.19, 5.42, 34.37], [-9.61, 0.57, 34.01], [-10.39, 5.42, 33.09], [-6.57, 0.57, 32.22], [-8.91, 5.42, 31.8], [-8.06, 0.57, 30.95], [-7.18, 5.42, 30.13], [-9.51, 0.57, 29.63], [-10.39, 5.42, 28.8], [-6.6, 0.57, 28.0], [-8.93, 5.42, 27.49], [-8.03, 0.57, 26.67], [-7.15, 5.42, 25.9], [-9.39, 0.56, 25.27], [-10.28, 5.38, 24.49], [-6.7, 0.59, 23.78], [-4.0, 5.42, 36.17], [-3.44, 0.57, 35.19], [-2.54, 5.42, 34.37], [-4.95, 0.57, 34.01], [-5.73, 5.42, 33.09], [-1.92, 0.57, 32.22], [-4.25, 5.42, 31.8], [-3.4, 0.57, 30.95], [-2.53, 5.42, 30.13], [-4.85, 0.57, 29.63], [-5.73, 5.42, 28.82], [-1.95, 0.57, 28.01], [-4.29, 5.43, 27.49], [-3.39, 0.57, 26.68], [-2.45, 5.42, 25.95], [-4.78, 0.6, 25.3], [-5.69, 5.44, 24.55], [-2.26, 0.55, 23.93], [-13.31, 2.19, 36.17], [-12.76, 3.81, 35.19], [-11.85, 2.19, 34.37], [-0.29, 3.81, 34.01], [-1.08, 2.19, 33.09], [-11.23, 3.81, 32.22], [-13.56, 2.19, 31.8], [-12.71, 3.81, 30.95], [-11.84, 2.19, 30.13], [-0.2, 3.8, 29.63], [-1.07, 2.18, 28.81], [-11.28, 3.8, 27.96], [-13.61, 2.18, 27.45], [-12.72, 3.8, 26.61], [-11.89, 2.17, 25.78], [-0.08, 3.8, 25.13], [-1.11, 2.2, 24.5], [-11.22, 3.79, 23.75], [-8.65, 2.19, 36.17], [-8.1, 3.81, 35.19], [-7.19, 2.19, 34.37], [-9.61, 3.81, 34.01], [-10.39, 2.19, 33.09], [-6.57, 3.81, 32.22], [-8.91, 2.19, 31.8], [-8.06, 3.81, 30.95], [-7.18, 2.19, 30.13], [-9.51, 3.8, 29.63], [-10.39, 2.18, 28.8], [-6.6, 3.8, 28.0], [-8.94, 2.18, 27.48], [-8.03, 3.8, 26.68], [-7.15, 2.19, 25.87], [-9.38, 3.79, 25.27], [-10.34, 2.19, 24.59], [-6.67, 3.84, 23.79], [-4.0, 2.19, 36.17], [-3.44, 3.81, 35.19], [-2.54, 2.19, 34.37], [-4.95, 3.81, 34.01], [-5.73, 2.19, 33.09], [-1.92, 3.81, 32.22], [-4.25, 2.19, 31.8], [-3.4, 3.81, 30.95], [-2.53, 2.19, 30.13], [-4.85, 3.8, 29.63], [-5.73, 2.18, 28.82], [-1.95, 3.8, 28.01], [-4.29, 2.19, 27.49], [-3.39, 3.81, 26.68], [-2.48, 2.2, 25.94], [-4.76, 3.83, 25.28], [-5.68, 2.24, 24.51], [-2.16, 3.77, 23.86]], "relaxed_positions_A": [[-8.73, 4.07, 7.03], [-8.73, 6.45, 7.45], [-10.48, 1.79, 7.7], [-10.48, 5.28, 8.87], [-8.72, 3.24, 9.17], [-8.73, 0.9, 9.69], [-10.48, 2.58, 11.14], [-8.73, 4.75, 11.06], [-10.48, 6.46, 11.12], [-8.73, 0.86, 12.56], [-8.73, 3.23, 12.95], [-10.48, 5.19, 13.28], [-10.48, 1.96, 14.48], [-8.73, 6.47, 14.81], [-8.73, 4.09, 15.2], [-10.48, 5.78, 16.68], [-8.73, 1.52, 16.68], [-10.48, 3.23, 16.68], [-8.72, 4.1, 18.18], [-8.74, 0.03, 18.59], [-10.45, 1.91, 18.91], [-10.44, 5.26, 20.11], [-8.64, 3.39, 20.44], [-8.72, 0.95, 20.96], [-10.44, 2.83, 21.87], [-8.62, 5.0, 22.43], [-10.49, 0.11, 22.33], [-5.24, 4.07, 7.03], [-5.24, 6.45, 7.45], [-6.98, 1.79, 7.7], [-6.98, 5.28, 8.87], [-5.23, 3.24, 9.17], [-5.24, 0.9, 9.69], [-6.98, 2.58, 11.14], [-5.24, 4.75, 11.06], [-6.98, 6.46, 11.12], [-5.24, 0.86, 12.56], [-5.24, 3.23, 12.95], [-6.98, 5.19, 13.28], [-6.98, 1.96, 14.48], [-5.24, 6.47, 14.81], [-5.24, 4.09, 15.2], [-6.98, 5.78, 16.68], [-5.24, 1.52, 16.68], [-6.98, 3.23, 16.68], [-5.29, 4.06, 18.15], [-5.26, 0.02, 18.53], [-7.03, 1.89, 18.89], [-6.96, 5.38, 20.05], [-4.91, 3.34, 20.4], [-5.07, 0.98, 20.79], [-6.79, 2.9, 21.79], [-4.9, 5.09, 22.16], [-6.85, 0.26, 22.21], [-1.75, 4.07, 7.03], [-1.75, 6.45, 7.45], [-3.49, 1.79, 7.7], [-3.49, 5.28, 8.87], [-1.74, 3.24, 9.17], [-1.75, 0.9, 9.69], [-3.49, 2.58, 11.14], [-1.75, 4.75, 11.06], [-3.49, 6.46, 11.12], [-1.75, 0.86, 12.56], [-1.75, 3.23, 12.95], [-3.49, 5.19, 13.28], [-3.49, 1.96, 14.48], [-1.75, 6.47, 14.81], [-1.75, 4.09, 15.2], [-3.49, 5.78, 16.68], [-1.75, 1.52, 16.68], [-3.49, 3.23, 16.68], [-1.71, 4.06, 18.11], [-1.72, 6.45, 18.5], [-3.47, 1.97, 18.81], [-3.5, 5.31, 19.81], [-1.81, 3.13, 20.3], [-1.94, 0.8, 20.84], [-3.8, 2.62, 22.55], [-1.86, 4.65, 22.02], [-3.39, 0.32, 22.73], [-12.23, 4.07, 7.03], [-12.22, 6.45, 7.45], [-0.0, 1.79, 7.7], [-0.0, 5.28, 8.87], [-12.22, 3.24, 9.17], [-12.22, 0.9, 9.69], [-0.0, 2.58, 11.14], [-12.22, 4.75, 11.06], [-0.0, 6.46, 11.12], [-12.22, 0.86, 12.56], [-12.22, 3.23, 12.95], [0.0, 5.19, 13.28], [0.0, 1.96, 14.48], [-12.22, 6.47, 14.81], [-12.22, 4.09, 15.2], [0.0, 5.78, 16.68], [-12.22, 1.52, 16.68], [0.0, 3.23, 16.68], [-12.21, 4.06, 18.19], [-12.17, 6.45, 18.55], [-0.02, 1.9, 18.92], [-0.03, 5.31, 19.98], [-12.37, 3.24, 20.43], [-12.22, 0.8, 20.84], [-0.12, 2.38, 22.04], [-12.53, 4.72, 22.29], [-0.14, 6.42, 22.3], [-13.33, 5.43, 36.17], [-12.77, 0.58, 35.2], [-11.87, 5.42, 34.37], [-0.31, 0.58, 34.01], [-1.1, 5.43, 33.09], [-11.25, 0.58, 32.23], [-13.58, 5.43, 31.81], [-12.73, 0.58, 30.95], [-11.86, 5.42, 30.13], [-0.22, 0.57, 29.63], [-1.09, 5.42, 28.82], [-11.28, 0.57, 27.98], [-13.62, 5.41, 27.47], [-12.74, 0.56, 26.65], [-11.85, 5.42, 25.87], [-0.15, 0.6, 25.26], [-1.09, 5.43, 24.48], [-11.29, 0.56, 23.74], [-8.67, 5.43, 36.17], [-8.12, 0.58, 35.2], [-7.21, 5.42, 34.37], [-9.62, 0.58, 34.01], [-10.41, 5.43, 33.09], [-6.59, 0.58, 32.23], [-8.93, 5.43, 31.81], [-8.08, 0.58, 30.95], [-7.2, 5.42, 30.13], [-9.53, 0.57, 29.63], [-10.41, 5.42, 28.81], [-6.62, 0.57, 28.01], [-8.96, 5.42, 27.49], [-8.06, 0.58, 26.69], [-7.19, 5.43, 25.91], [-9.42, 0.58, 25.3], [-10.31, 5.39, 24.56], [-6.73, 0.6, 23.83], [-4.02, 5.43, 36.17], [-3.46, 0.58, 35.2], [-2.55, 5.42, 34.37], [-4.97, 0.58, 34.01], [-5.75, 5.43, 33.09], [-1.93, 0.58, 32.23], [-4.27, 5.43, 31.81], [-3.42, 0.58, 30.95], [-2.55, 5.42, 30.13], [-4.87, 0.57, 29.63], [-5.75, 5.42, 28.82], [-1.96, 0.57, 28.02], [-4.3, 5.43, 27.5], [-3.41, 0.58, 26.7], [-2.47, 5.42, 25.97], [-4.79, 0.61, 25.33], [-5.7, 5.43, 24.61], [-2.29, 0.55, 23.97], [-13.33, 2.19, 36.17], [-12.77, 3.81, 35.2], [-11.87, 2.19, 34.37], [-0.31, 3.81, 34.01], [-1.1, 2.19, 33.09], [-11.25, 3.81, 32.23], [-13.58, 2.19, 31.81], [-12.73, 3.81, 30.95], [-11.86, 2.19, 30.13], [-0.22, 3.8, 29.63], [-1.08, 2.19, 28.82], [-11.28, 3.8, 27.98], [-13.62, 2.19, 27.47], [-12.73, 3.8, 26.64], [-11.87, 2.17, 25.84], [-0.08, 3.81, 25.16], [-1.11, 2.22, 24.54], [-11.28, 3.8, 23.81], [-8.67, 2.19, 36.17], [-8.12, 3.81, 35.2], [-7.21, 2.19, 34.37], [-9.62, 3.81, 34.01], [-10.41, 2.19, 33.09], [-6.59, 3.81, 32.23], [-8.93, 2.19, 31.81], [-8.08, 3.81, 30.95], [-7.2, 2.19, 30.13], [-9.53, 3.8, 29.63], [-10.41, 2.19, 28.81], [-6.61, 3.81, 28.01], [-8.95, 2.19, 27.5], [-8.05, 3.8, 26.69], [-7.17, 2.19, 25.9], [-9.39, 3.78, 25.28], [-10.36, 2.2, 24.59], [-6.68, 3.84, 23.85], [-4.02, 2.19, 36.17], [-3.46, 3.81, 35.2], [-2.55, 2.19, 34.37], [-4.97, 3.81, 34.01], [-5.75, 2.19, 33.09], [-1.93, 3.81, 32.23], [-4.27, 2.19, 31.81], [-3.42, 3.81, 30.95], [-2.55, 2.19, 30.13], [-4.87, 3.8, 29.63], [-5.75, 2.19, 28.82], [-1.96, 3.8, 28.02], [-4.3, 2.19, 27.51], [-3.4, 3.81, 26.71], [-2.51, 2.2, 25.96], [-4.75, 3.84, 25.3], [-5.68, 2.25, 24.54], [-2.17, 3.78, 23.92]], "largest_force_eV_per_A": 0.054}, "notes_on_the_results": {"warnings": ["The comparison with measurements ranked the pairs of endings by their works of separation less the learned potential's costs of cutting their faces, and wasn't repeated with this ranking."], "why_null": "Values of other_endings that aren't known to be sound are left out."}, "run_times": ["structure search with the learned potential PET-MAD and D3 (216 atoms): 916 s on 16 vCPUs (AMD EPYC).", "r²SCAN+rVV10 relaxation of a slab in our DFT code, 7 runs (108 to 216 atoms): 357 to 3,941 s each on 16 vCPUs (Intel Xeon).", "r²SCAN+rVV10 single point of a slab in our DFT code, 3 runs (216 atoms): 207 to 457 s each on 60 vCPUs (AMD EPYC, Intel Xeon).", "r²SCAN+rVV10 single point of a slab in our DFT code, 4 runs (108 atoms): 155 to 262 s each on 16 vCPUs (Intel Xeon).", "r²SCAN+rVV10 single points of two or three slabs that differ in their far faces, for the ranking, in our DFT code, 2 runs (27 to 36 atoms): 296 to 324 s each on 16 vCPUs (Intel Xeon)."]}